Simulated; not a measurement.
{"property": "core-level binding energies and their shifts (XPS)", "surface": "amorphous SiO₂ with 4.1 OH per nm²", "species": "What this step leaves on the surface.", "step": "Later ligand exchange, on amorphous SiO₂ with 4.1 OH per nm²: first WF₆ binds at O–H and loses F as HF; then the grafted group loses F as HF to another O–H; and in this step the grafted group loses F as HF to another O–H", "equation": "O–H* + (O)₂WF₄* → (O)₃WF₃* + HF", "notation": "A star marks what is bound to the surface. The atoms before a grafted atom count the surface's hydrogens that its ligands have taken, and it may be bonded to more.", "molecules": ["WF₆, tungsten hexafluoride", "HF, hydrogen fluoride"], "series": ["Core levels after a step on several surfaces: first WF₆ binds at X–H and loses F as HF; then the grafted group loses F as HF to another X–H; and in this step the grafted group loses F as HF to another X–H, changing the surface", "Core levels after a step on amorphous SiO₂ with 4.1 OH per nm²: first MF₆ binds at O–H and loses F as HF; then the grafted group loses F as HF to another O–H; and in this step the grafted group loses F as HF to another O–H, changing the central atom M", "Core levels after a step on amorphous SiO₂ with 4.1 OH per nm²: WF₆ loses one F after another, the first as it arrives from the gas, changing the number of ligands already lost"], "slab": "The slab was cut from a glass that the learned potential PET-MAD-S 1.6 quenched from the melt, and that r²SCAN+rVV10 relaxed to zero stress. Its lower part is held, and the cut bonds there are capped with H or OH. That potential chose which silanols to condense, and annealed the top, and r²SCAN+rVV10 then chose among several forms. Here its cell has 60 O, 29 Si, 9 H, W and 3 F in all, on 1.45 nm², which makes 0.69 of the added species per nm². This is one patch of 1.5 nm² of one glass, whose sites differ from each other and from other patches'. It has strained small rings, and hollows about 5 Å deep. The clean face is metastable, as a rearranged form of a slab of 101 atoms lies about 1.6 eV lower in r²SCAN+rVV10.", "definition": "A binding energy is the energy that takes one electron out of that atom's core shell, with the other electrons relaxed and the nuclei held, as in the main line of an X-ray photoelectron spectrum (XPS). It counts from the clean face's vacuum level, with the substrate's own lines held where they are on the clean face, as spectra are aligned in practice. A measured spectrum counts from the sample's Fermi level, and so lies several eV lower, so it's the distances between the lines here, the substrate's included, that compare with one. A shift is this line less the other, so that a positive one is a higher binding energy. Its initial-state part is the change in the depth of the shell's Kohn–Sham level without a hole, and its final-state part is the rest, which is negative where the hole is better screened. Satellites, multiplets and vibrations are left out.", "method": "Plane-wave PAW DFT in VASP 6.6.1, in r²SCAN, HSE06 and PBEsol, all on that one structure, with a cutoff of 450 eV, real-space projectors, Gaussian smearing of 0.05 eV, the Γ point, and the Coulomb kernel cut off across the vacuum. The PAW files are O, Si_GW, H, W_sv_GW and F. Each energy is the difference of two self-consistent total energies, with and without the hole (ΔSCF). The hole is spherical and has no spin, and the rest of the core is frozen. The runs have no spin. The electron leaves the slab. Our own classical correction turns the thin slab, with a hole in every cell, into a thick solid with one hole. It treats the hole as a charge in a layered dielectric (after Komsa and Pasquarello, Phys. Rev. Lett. 110, 095505, 2013), whose permittivity is the slab's own answer to a field in r²SCAN. With a hole the bands' fillings are held, with few or no empty bands, so VASP's warnings of too few bands and of their order are expected. The energy is minimised until a step gains under 3 meV, or for at most 16 steps (twice, if those still gain over 30), in PBEsol from the ground state's orbitals, and then in each other functional from the last one's. That aims at the state which grows out of the ground state, though where the hole pulls an empty level down, electrons can drift into it. Charges are Bader's, from critic2, and count the hole's own. They're only a rough guide to a shift, since a hole makes its atom's basin swell, and the border between two atoms of one element moves easily. So a species' gain of Bader electrons overstates what the hole draws from the slab, most of all where its atom is bonded to the surface. A bond here is a distance within about 0.4 Å of the sum of two covalent radii.", "scale": "The calculation gives only differences, so each functional is made to match one measured line of each element, which no shift depends on: W 4f7/2 at 31.4 eV from the Fermi level in tungsten (as given by the X-Ray Data Booklet), with HSE06 made to match r²SCAN on a smaller cell of it; F 1s at 694.31 eV in HF gas (as given by Beach, 1985); O 1s at 539.9 eV in H2O gas (as given by Ozaki et al., 2016); Si 2p3/2 at 107.1 eV in SiH4 gas (our estimate from the 107.3 eV that Ozaki et al., 2016 give for Si 2p, which we take for the doublet's centre).", "known_errors": "Our lab check was on OH, water and small molecules on oxides, half of them on TiO₂. r²SCAN missed 14 measured shifts between two lines of one element in one sample by 0.30 eV on average, or 11% of their mean size (HSE06 by 0.31 eV and PBEsol by 0.29 eV), and by 1.1 at most, and had the right sign in 14 of the 14 of 0.2 eV or more. It missed 4 distances between lines of unlike elements by 0.34 eV on average, or 0.16% (HSE06 by 0.26 eV and PBEsol by 0.53 eV), and by 0.5 at most. That met our own marks. It had no case like this one, with such a species on this sort of substrate, so these values' errors may be larger. A transition metal's own line in a compound is less sure: r²SCAN missed 6 measured shifts of Ti, Cr, Fe and Co between gases by 0.45 eV on average, or 18% (HSE06 by 0.30 eV). The scale of W is set in a metallic crystal, and carries over to other materials less well. On such scales r²SCAN's binding energies of gases were off from measurements by -0.1 to +0.1 eV for Sn, -1.2 to -0.3 eV for Ti, -1.1 to -0.3 eV for Cr, +0.3 to +0.4 eV for Fe and +0.2 to +0.9 eV for Co (at most 0.3%), and no other element was tested. A distance between such a line and another element's has that error too, and shifts between like compounds should be surer. On the molecules by which we chose the PAW files, r²SCAN's shifts differed on average from those of all-electron PySCF, whose whole core relaxes, by 0.07 eV for W (1%; 4 molecules; 0.03 eV in the final-state part alone), 0.03 eV for F (3%; 8 molecules; 0.01 eV in the final-state part alone), 0.03 eV for O (2%; 8 molecules; 0.05 eV in the final-state part alone) and 0.18 eV for Si (7%; 6 molecules; 0.11 eV in the final-state part alone). In tests on a few insulators and semiconductors, a line moved by 0.03 eV on average and 0.16 at most with the holes twice as far apart, at the same coverage (21 holes, in PBEsol); by 0.03 eV on average and 0.10 at most with a thicker slab (9 holes, in PBEsol); by 0.01 eV on average and 0.08 at most with a finer k-mesh (15 holes, in PBEsol); by 0.03 eV on average and 0.13 at most with a cutoff of 600 eV and exact projectors (9 holes, in r²SCAN). Between our thin slabs of one compound, the distance of the substrate's own lines from each other varies by up to about 0.4 eV (0.7 in SrTiO₃). No shift of a surface species from a free molecule was checked against measurements, and such a one also has the error of the face's vacuum level. The lines are for this coverage, and include the field of the species in the other cells. In three PBEsol tests outside metals, a quarter of the coverage moved a line by 0.14 to 0.37 eV, or 14 to 27% of the species' change to the vacuum level. A line also depends on its structure: bonds 0.02 Å shorter moved one molecule's Hf 4f by 0.22 eV.", "substrate": {"about": "Its own lines are of a hole on one atom near the clean slab's middle, which is only 5 Å under its outermost atoms, moved by their initial-state shifts to the mean of that element's atoms there.", "binding_energy_eV": {"Si 2p3/2": {"r²SCAN": 108.86, "HSE06": 108.91, "PBEsol": 108.59}, "O 1s": {"r²SCAN": 538.2, "HSE06": 538.17, "PBEsol": 538.16}}, "standard_deviation_of_those_atoms'_levels_in_r²SCAN_eV": {"Si": 0.18, "O": 0.16}, "electronic_permittivity_in_the_slab's_middle_in_r²SCAN": 2.3, "change_of_the_vacuum_level_from_the_clean_face's_in_r²SCAN_eV": 0.37}, "lines": [{"line": "W 4f7/2", "atom": "W1", "which_is": "W in F3W, bonded to 3 F, and to 3 O of the surface", "atoms_like_it_with_itself": 1, "bond_lengths_ang": {"F": [1.84, 1.86, 1.88], "surface O": [1.88, 1.9, 1.91]}, "height_over_the_clean_face's_outermost_heavy_atom_ang": -0.3, "doubt": "Its energy was slow to settle, probably as electrons drifted into a level that the hole pulls down. So every functional's value may include some or all of that transfer, and a measured line may be split, or lie higher. The functionals differ by over 1 eV, which is far more than usual.", "binding_energy_eV": {"r²SCAN": 43.17, "HSE06": 43.73, "PBEsol": 42.51}, "shifts": [{"from": "free WF6's W bonded to 6 F", "eV": {"r²SCAN": -2.7, "HSE06": -2.71, "PBEsol": -2.67}, "initial-state_part_in_r²SCAN_eV": -1.07, "final-state_part_in_r²SCAN_eV": -1.63}], "in_r²SCAN": {"bader_charge_without_and_with_the_hole_e": [3.28, 3.09], "species'_gain_of_bader_electrons_with_the_hole": 0.82, "correction_for_the_hole's_images_already_included_eV": 2.27}}, {"line": "F 1s", "atom": "F2", "which_is": "F in F3W, bonded to W", "atoms_like_it_with_itself": 3, "bond_lengths_ang": {"W": [1.88]}, "hydrogen_bonds": ["accepted from O, 1.95 Å from the H"], "height_over_the_clean_face's_outermost_heavy_atom_ang": 1.1, "binding_energy_eV": {"r²SCAN": 691.6, "HSE06": 691.64, "PBEsol": 691.52}, "shifts": [{"from": "free WF6's F bonded to W", "eV": {"r²SCAN": -1.79, "HSE06": -1.81, "PBEsol": -1.82}, "initial-state_part_in_r²SCAN_eV": -0.83, "final-state_part_in_r²SCAN_eV": -0.96}], "in_r²SCAN": {"bader_charge_without_and_with_the_hole_e": [-0.64, 0.03], "species'_gain_of_bader_electrons_with_the_hole": 0.34, "range_of_the_like_atoms'_initial-state_shifts_from_this_one_eV": [-0.12, 0.0], "correction_for_the_hole's_images_already_included_eV": 2.38}}, {"line": "O 1s", "atom": "O3", "which_is": "surface O bonded to Si, and to W of the species", "atoms_like_it_with_itself": 3, "bond_lengths_ang": {"Si": [1.64], "species W": [1.9]}, "height_over_the_clean_face's_outermost_heavy_atom_ang": -0.4, "binding_energy_eV": {"r²SCAN": 537.77, "HSE06": 537.85, "PBEsol": 537.75}, "shifts": [{"from": "the substrate's own line", "eV": {"r²SCAN": -0.43, "HSE06": -0.32, "PBEsol": -0.41}, "initial-state_part_in_r²SCAN_eV": 0.39, "final-state_part_in_r²SCAN_eV": -0.82}], "in_r²SCAN": {"bader_charge_without_and_with_the_hole_e": [-1.31, -0.79], "range_of_the_like_atoms'_initial-state_shifts_from_this_one_eV": [-0.09, 0.27], "correction_for_the_hole's_images_already_included_eV": 2.26}}], "agreement_of_the_functionals": {"shifts_whose_sign_they_agree_on": 3, "shifts_whose_sign_they_disagree_on": 0, "their_mean_span": "0.06 eV, or 4% of the shifts' mean size"}, "clean_face's_top_atoms'_binding_energies_in_r²SCAN_eV": ["O bonded to H and Si, 0.0 Å deep: 537.80", "O bonded to H and Si, 0.4 Å deep: 538.92", "O bonded to 2 Si, 2.8 Å deep: 538.15"], "structure": {"about": "In Å, with z along the outward normal. The atoms with lines are numbered, and the rest of the species and the slab's nearest atoms follow.", "cell_ang": [[12.048, 0.0, 0.0], [-0.184, 12.041, 0.0], [0.0, 0.0, 22.0]], "atoms": ["W1 0.00 0.00 0.00", "F2 -1.32 0.04 1.34", "O3 -0.22 -1.88 -0.19", "F 1.33 -0.21 -1.29", "F 1.17 -0.25 1.40", "Si -0.84 -2.71 -1.46", "O 0.54 1.80 0.06", "O -1.37 0.61 -1.18", "H -3.05 -0.71 0.81", "O -0.44 -1.72 -2.65", "O -2.42 -2.61 -1.18", "O 2.76 1.05 -3.35", "O -3.77 -0.69 0.17", "O -0.34 -4.22 -1.83", "O 0.72 2.55 -2.52", "H -3.88 1.09 -0.09", "Si 2.33 -0.24 -4.28", "O 0.71 -0.25 -4.40", "Si 0.27 3.01 -1.00", "O 3.00 -1.63 -3.74", "Si -2.34 1.99 -1.40", "O -3.56 1.96 -0.37", "Si 2.22 2.58 -3.17", "Si -0.60 -1.15 -4.11"]}, "run_times": ["the ground state of a slab in VASP, in PBEsol and then r²SCAN and then HSE06, with its answer to a field (102 atoms): 1,147 s on 16 vCPUs (AMD EPYC).", "a core hole of a slab in VASP, in PBEsol and then r²SCAN and then HSE06, 3 runs (102 atoms): 686 to 1,219 s each on 16 vCPUs (AMD EPYC, Intel Xeon)."]}